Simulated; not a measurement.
{"formula": "BaCdI4", "space_group": "I4_1/amd", "property": "electric field gradients and quadrupole couplings", "method": {"name": "r²SCAN+rVV10", "program": "dft", "known_error": "In our tests on 74 crystals, 83 quadrupole couplings of various elements lay typically 10% from the measured ones, and within 25% four times in five, though small ones can be far off."}, "notes": ["The gradients are for atoms at rest. Vzz is the tensor's principal value of largest size. A coupling is the size of eQVzz/h, for the isotope's tabulated quadrupole moment Q (Stone, IAEA, INDC(NDS)-0833, 2021).", "Spin–orbit coupling is left out, which can move the gradients at and beside I. In our tests it moved some heavy elements' by next to nothing, and Bi's in Bi₂Se₃ by over half.", "The remaining notes are on the crystal's structure and ground state.", "The gap of a halide in r²SCAN+rVV10 is typically 25 to 35% too narrow, by our tests.", "With spin–orbit coupling a gap in r²SCAN+rVV10 is usually too narrow, so it needn't be nearer the real one than the gap without."], "values": {"sites": {"Ba": {"Vzz_1e21_V_per_m2": 0.117, "asymmetry": 0.0, "isotope": "137Ba", "quadrupole_coupling_size_MHz": 0.665, "highest_NQR_line_MHz": 0.333}, "Cd": {"Vzz_1e21_V_per_m2": -3.97, "asymmetry": 0.0}, "I": {"Vzz_1e21_V_per_m2": 31.8, "asymmetry": 0.49, "Vzz_axis": "towards a neighbouring Cd", "isotope": "127I", "quadrupole_coupling_size_MHz": 528, "highest_NQR_line_MHz": 152}}}, "structure": {"origin_choice": 2, "cell": {"a": 10.99, "c": 9.735}, "sites": [["Ba", "4a", 0, 0.75, 0.125], ["Cd", "4b", 0, 0.25, 0.375], ["I", "16h", 0, 0.0626, 0.183]], "relaxed_in": "r²SCAN+rVV10", "starting_structure": "a calculated one from the Alexandria database"}, "ground_state": {"method": "r²SCAN+rVV10", "program": "dft", "energy_above_hull_meV_per_atom": 87, "magnetic_order": "none"}, "notes_on_the_results": {"notes": ["By Löwdin's projections, I's p orbital along the axis of Vzz holds 1.73 electrons, and the two across it 1.88 each on average. These counts move charge from anions to cations, so they compare only between sites with like neighbours, and to about 0.03 electron. In our tests an imbalance of under 0.2 electron followed the gradient poorly."]}, "run_times": {"this_property": ["r²SCAN+rVV10 single point with electric field gradients (12 atoms, 4×4×4 k-mesh): 57 s on 4 vCPUs (Intel Xeon).", "r²SCAN+rVV10 single point (12 atoms, 4×4×4 k-mesh): 57 s on 4 vCPUs (Intel Xeon).", "Together these used 7.6 vCPU-minutes."]}}